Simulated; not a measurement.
{"series": "Ir in conducting carbides, on a non-metal's site", "what_changes": "the host", "about": "These values are gathered from the members' own records, and the series may have further members that aren't given here. A pair of members is compared in the methods that have both. The methods disagree on it if two put it in opposite orders, each by more than any stated margin, and it's otherwise too close to tell if one is within that margin. Signs are counted likewise. A percentage is null where the mean size is within the margin. Agreement between methods doesn't show that they're right.", "quantities": [{"quantity": "the solution energy from the guest's element, with the replaced atom going to its own pure element, in eV", "methods_and_checks": [{"for": ["TiC (C site)", "Ti₂AlC (C site)", "Ti₃SiC₂ (C site)", "Ti₃SiC₂ (Si site)", "V₂AlC (C site)", "ZrC (C site)", "NbC (C site)", "Mo₂C (C site)", "hexagonal MoC (C site)", "HfC (C site)", "TaC (C site)", "Ta₂AlC (C site)", "Ta₂C (C site)", "WC (C site)", "W₂C (C site)"], "about": "Calculated in the DFT code at 0 K, at r²SCAN's structures, which began from a learned potential's search. The other methods are single points. These solution energies haven't been checked against measurements."}, {"for": ["VC (C site)"], "about": "The other methods are single points. These solution energies haven't been checked against measurements."}], "members": [{"member": "TiC (C site)", "r²SCAN": 5.84, "PBEsol": 5.84, "RPBE": 5.45, "optB86b-vdW": 5.8}, {"member": "Ti₂AlC (C site)", "r²SCAN": 5.15, "PBEsol": 5.09, "RPBE": 4.73, "optB86b-vdW": 4.98}, {"member": "Ti₃SiC₂ (C site)", "r²SCAN": 5.28, "PBEsol": 5.39, "RPBE": 4.94, "optB86b-vdW": 5.28}, {"member": "Ti₃SiC₂ (Si site)", "r²SCAN": 0.16, "PBEsol": 0.88, "RPBE": 0.36, "optB86b-vdW": 0.65}, {"member": "VC (C site)"}, {"member": "V₂AlC (C site)", "r²SCAN": 5.43, "PBEsol": 5.54, "RPBE": 5.04, "optB86b-vdW": 5.33}, {"member": "ZrC (C site)", "r²SCAN": 4.88, "PBEsol": 5.12, "RPBE": 4.79, "optB86b-vdW": 4.97}, {"member": "NbC (C site)", "note": "Its own record lists a doubt.", "r²SCAN": 4.21, "PBEsol": 4.42, "RPBE": 4.18, "optB86b-vdW": 4.29}, {"member": "Mo₂C (C site)", "r²SCAN": 4.93, "PBEsol": 5.34, "RPBE": 4.93, "optB86b-vdW": 5.06}, {"member": "hexagonal MoC (C site)", "note": "Its own record lists a doubt.", "r²SCAN": 6.8, "PBEsol": 7.01, "RPBE": 6.56, "optB86b-vdW": 6.81}, {"member": "HfC (C site)", "r²SCAN": 5.5, "PBEsol": 5.7, "RPBE": 5.27, "optB86b-vdW": 5.51}, {"member": "TaC (C site)", "r²SCAN": 4.93, "PBEsol": 5.04, "RPBE": 4.82, "optB86b-vdW": 4.9}, {"member": "Ta₂AlC (C site)", "r²SCAN": 6.98, "PBEsol": 6.91, "RPBE": 6.44, "optB86b-vdW": 6.73}, {"member": "Ta₂C (C site)", "r²SCAN": 6.67, "PBEsol": 6.57, "RPBE": 6.25, "optB86b-vdW": 6.45}, {"member": "WC (C site)", "r²SCAN": 8.09, "PBEsol": 8.18, "RPBE": 7.76, "optB86b-vdW": 7.98}, {"member": "W₂C (C site)", "r²SCAN": 4.42, "PBEsol": 4.81, "RPBE": 4.42, "optB86b-vdW": 4.51}]}, {"quantity": "the migration barrier of the guest and a vacancy as a pair, along the easiest direction, in eV", "methods_and_checks": [{"for": ["TiC (C site)", "Ti₃SiC₂ (Si site)", "ZrC (C site)", "NbC (C site)", "hexagonal MoC (C site)", "HfC (C site)", "TaC (C site)", "WC (C site)"], "about": "Calculated in the DFT code at 0 K, at r²SCAN's structures, which began from a learned potential's search. The other methods are single points. In compounds, activation energies were on average 51% off the measured ones, and 9 of 10 were too high. That misses our mark for the values."}, {"for": ["VC (C site)"], "about": "The other methods are single points. In compounds, activation energies were on average 51% off the measured ones, and 9 of 10 were too high. That misses our mark for the values."}], "members": [{"member": "TiC (C site)", "r²SCAN": 2.63, "PBEsol": 2.43, "RPBE": 2.32, "optB86b-vdW": 2.54}, {"member": "Ti₃SiC₂ (Si site)", "note": "Its own record lists a doubt.", "r²SCAN": 0.7, "PBEsol": 0.75, "RPBE": 0.68, "optB86b-vdW": 0.73}, {"member": "VC (C site)"}, {"member": "ZrC (C site)", "r²SCAN": 2.8, "PBEsol": 2.56, "RPBE": 2.45, "optB86b-vdW": 2.74}, {"member": "NbC (C site)", "note": "Its own record lists a doubt.", "r²SCAN": 2.73, "PBEsol": 2.67, "RPBE": 2.47, "optB86b-vdW": 2.71}, {"member": "hexagonal MoC (C site)", "note": "A host atom's hop limits the path, and atoms can take wrong sites well under its top. Cycles with two host atoms on wrong sites weren't tried, so the barrier is an upper bound. Its own record lists a doubt.", "r²SCAN": 3.24, "PBEsol": 3.18, "RPBE": 2.95, "optB86b-vdW": 3.16}, {"member": "HfC (C site)", "note": "Its own record lists a doubt.", "r²SCAN": 3.33, "PBEsol": 3.05, "RPBE": 2.97, "optB86b-vdW": 3.22}, {"member": "TaC (C site)", "r²SCAN": 3.08, "PBEsol": 2.94, "RPBE": 2.81, "optB86b-vdW": 3.03}, {"member": "WC (C site)", "note": "Its own record lists a doubt.", "r²SCAN": 4.23, "PBEsol": 3.91, "RPBE": 3.82, "optB86b-vdW": 3.95}]}, {"quantity": "the activation energy at a fixed concentration of vacancies, in eV", "methods_and_checks": [{"for": ["TiC (C site)", "Ti₃SiC₂ (Si site)", "ZrC (C site)", "NbC (C site)", "hexagonal MoC (C site)", "HfC (C site)", "TaC (C site)", "WC (C site)"], "about": "Calculated in the DFT code at 0 K, at r²SCAN's structures, which began from a learned potential's search. The other methods are single points. In compounds, activation energies were on average 51% off the measured ones, and 9 of 10 were too high. That misses our mark for the values."}, {"for": ["VC (C site)"], "about": "The other methods are single points. In compounds, activation energies were on average 51% off the measured ones, and 9 of 10 were too high. That misses our mark for the values."}], "members": [{"member": "TiC (C site)", "r²SCAN": 2.04, "PBEsol": 1.9, "RPBE": 1.77, "optB86b-vdW": 1.98}, {"member": "Ti₃SiC₂ (Si site)", "note": "Its own record lists a doubt.", "r²SCAN": 0.63, "PBEsol": 0.66, "RPBE": 0.64, "optB86b-vdW": 0.65}, {"member": "VC (C site)"}, {"member": "ZrC (C site)", "r²SCAN": 2.45, "PBEsol": 2.15, "RPBE": 2.07, "optB86b-vdW": 2.35}, {"member": "NbC (C site)", "note": "Its own record lists a doubt.", "r²SCAN": 2.73, "PBEsol": 2.64, "RPBE": 2.44, "optB86b-vdW": 2.69}, {"member": "hexagonal MoC (C site)", "note": "A host atom's hop limits the path, and atoms can take wrong sites well under its top. Cycles with two host atoms on wrong sites weren't tried, so the barrier is an upper bound. Its own record lists a doubt.", "r²SCAN": 2.02, "PBEsol": 1.92, "RPBE": 1.81, "optB86b-vdW": 1.91}, {"member": "HfC (C site)", "note": "Its own record lists a doubt.", "r²SCAN": 2.99, "PBEsol": 2.65, "RPBE": 2.61, "optB86b-vdW": 2.84}, {"member": "TaC (C site)", "r²SCAN": 2.96, "PBEsol": 2.81, "RPBE": 2.66, "optB86b-vdW": 2.9}, {"member": "WC (C site)", "note": "Its own record lists a doubt.", "r²SCAN": 2.79, "PBEsol": 2.48, "RPBE": 2.48, "optB86b-vdW": 2.53}]}, {"quantity": "the binding energy of the lowest pair of the guest and a vacancy, positive where they attract, in eV", "methods_and_checks": [{"for": ["TiC (C site)", "Ti₃SiC₂ (Si site)", "ZrC (C site)", "NbC (C site)", "hexagonal MoC (C site)", "HfC (C site)", "TaC (C site)", "WC (C site)"], "about": "Calculated in the DFT code at 0 K, at r²SCAN's structures, which began from a learned potential's search. The other methods are single points. In compounds, activation energies were on average 51% off the measured ones, and 9 of 10 were too high. That misses our mark for the values."}, {"for": ["VC (C site)"], "about": "The other methods are single points. In compounds, activation energies were on average 51% off the measured ones, and 9 of 10 were too high. That misses our mark for the values."}], "members": [{"member": "TiC (C site)", "r²SCAN": 0.58, "PBEsol": 0.53, "RPBE": 0.55, "optB86b-vdW": 0.56}, {"member": "Ti₃SiC₂ (Si site)", "note": "Its own record lists a doubt.", "r²SCAN": 0.07, "PBEsol": 0.09, "RPBE": 0.04, "optB86b-vdW": 0.08}, {"member": "VC (C site)"}, {"member": "ZrC (C site)", "r²SCAN": 0.36, "PBEsol": 0.41, "RPBE": 0.38, "optB86b-vdW": 0.39}, {"member": "NbC (C site)", "note": "Its own record lists a doubt.", "r²SCAN": 0.0, "PBEsol": 0.02, "RPBE": 0.03, "optB86b-vdW": 0.02}, {"member": "hexagonal MoC (C site)", "note": "A host atom's hop limits the path, and atoms can take wrong sites well under its top. Cycles with two host atoms on wrong sites weren't tried, so the barrier is an upper bound. Its own record lists a doubt.", "r²SCAN": 1.22, "PBEsol": 1.26, "RPBE": 1.14, "optB86b-vdW": 1.25}, {"member": "HfC (C site)", "note": "Its own record lists a doubt.", "r²SCAN": 0.34, "PBEsol": 0.4, "RPBE": 0.36, "optB86b-vdW": 0.37}, {"member": "TaC (C site)", "r²SCAN": 0.12, "PBEsol": 0.13, "RPBE": 0.15, "optB86b-vdW": 0.14}, {"member": "WC (C site)", "note": "Its own record lists a doubt.", "r²SCAN": 1.44, "PBEsol": 1.43, "RPBE": 1.34, "optB86b-vdW": 1.42}]}]}